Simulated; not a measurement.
{"formula": "MgScTiS4", "space_group": "Imma", "property": "magnetic ground state among collinear orders", "method": {"name": "r²SCAN", "program": "dft", "known_error": "On metals with no moment on V to Ni or in an f shell in our tests, it told rightly whether a magnet has a net moment or is an antiferromagnet in 4 of 7, gave moments to 7 of 18 that have no magnetic order, and made weak magnets' moments several times too large. Its competing phases and elements may have used one too. Put on one zero, their energies agreed within 0.13 meV per atom in nine of ten, but about one magnetic run in fifty ended in another state."}, "notes": ["The moments are spins alone, and a site's is that within a sphere whose radius is about 0.4 of its atom's shortest bond.", "The polarisation is averaged over about 0.1 eV.", "Without a U, r²SCAN can turn an insulating sulfide or selenide with moments into a metal, as r²SCAN did GaV₄S₈ in our tests, though most such metals had no gap in HSE06 either.", "r²SCAN can give a metal moments that are too large, or that the real one lacks, and can choose the wrong order."], "caution": "Some of these results are doubtful; see the notes after them.", "structure": {"cell": {"a": 7.374, "b": 7.488, "c": 10.54}, "sites": [["Mg", "4e", 0, 0.25, 0.6259], ["Sc", "4a", 0, 0, 0], ["Ti", "4c", 0.25, 0.25, 0.25], ["S", "8h", 0, 0.0209, 0.2451], ["S", "8i", 0.2382, 0.25, 0.0127]], "relaxed_in": "r²SCAN", "starting_structure": "a calculated one from the Materials Project"}, "values": {"magnetic_order": "ferromagnetic", "kind_of_order_is_decided_in_this_method": false, "net_moment_μB_per_formula_unit": 1.0, "magnetisation_T": 0.08, "site_moments_μB": {"Ti": 0.79}, "spin_polarisation_at_fermi_level_percent": 100, "whole_band_gap_of_the_insulating_spin_eV": 1.77, "list_of_orders": [{"order": "parallel spins", "energy_meV_per_magnetic_atom": 0}, {"order": "spins opposed in none of the Ti–Ti pairs at 3.69 Å, half at 6.46 Å and all at 7.49 Å", "energy_meV_per_magnetic_atom": 1.8}, {"order": "spins opposed in all of the Ti–Ti pairs at 3.69 Å, all at 6.46 Å and none at 7.49 Å", "energy_meV_per_magnetic_atom": 3.6}, {"order": "spins opposed in half of the Ti–Ti pairs at 3.69 Å, half at 6.46 Å and none at 7.49 Å", "energy_meV_per_magnetic_atom": 4.7}]}, "ground_state": {"method": "r²SCAN", "program": "dft", "energy_above_hull_meV_per_atom": 44}, "notes_on_the_results": {"notes": ["By their coarse meshes of k-points, the list's energies can be several meV off.", "The magnetic order is undecided, since the lowest states are too close to rank with confidence. One of them has opposed spins and no net moment, and the values are for another.", "This is the lowest state found from nine collinear starts. The list's distances and energies, per Ti, are from rougher runs with fewer k-points, on the structure relaxed from parallel spins. With the full k-points, and relaxed only where that promised a gain, the best other state lies 1.6 meV per Ti higher. The list leaves out further states, from +5.5 up.", "It is a half-metal, with its gap in the minority spin."]}}